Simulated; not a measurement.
{"material": "amorphous Ta₀.₈Y₀.₂O₂.₃ on Si", "family": "amorphous insulators on silicon, germanium and other cubic channels", "design": {"channel": "Si", "host": "Ta", "guest": "Y", "share": 0.2, "nitrogen": 0}, "what": "one cell of amorphous Ta₀.₈Y₀.₂O₂.₃", "formula": "Ta24Y6O69", "method": "Quenched from the melt with the learned potential PET-MAD, which also gave the vibrations, and relaxed with its cell in r²SCAN (our DFT code). The gap with vibrations is from one snapshot, so its difference from the gap at rest is noisy. A gap is at Γ. It passes over one filled level for every 20 anions, and up to as many empty ones that are spread over fewer than ten atoms. The optical permittivity is from r²SCAN in VASP.", "check_against_measurements": {"summary": "This method failed its check, against internal photoemission from one group on 12 channels and photoemission from seven groups on silicon. Between channels, a change in the insulator's conduction edge over the channel's valence edge was 0.68 eV off (root mean square), where 0.5 was allowed and predicting no change gives 0.70. A change of insulator was 0.69 eV off for electrons, against 0.64, and 0.87 for holes, against 0.92. Without silica, both were about twice as far off as predicting no change. Against internal photoemission, the conduction edges of insulators other than silica lay 0.5 eV too low on silicon, on average, and 0.5 eV too high on germanium. Barriers for holes were 0.7 eV too high on average, and Al₂O₃'s and HfO₂'s on silicon 0.9 to 2.3 eV too high. Nine of the alloy channels weren't compared, SiGe among them. The channel's gap, which the barrier for electrons subtracts, is unchecked, as are the density, the permittivity and the bonds.", "properties": {}}, "caveats": ["By our own rule, a cell is partly crystallised if its cations' strongest Bragg peak is over half a perfect crystal's. Glassy ones have 0.15 to 0.4 of it, and some lie between.", "The hybrid's gaps of these glasses can miss those of real films by about 2 eV either way. Silica's is 9.9 eV against a measured 8.9 (Afanas'ev and Stesmans, 2000)."], "quench_ps": 13.8, "partly_crystallised": false, "density_g_cm3": 6.951, "optical_permittivity_zz": 3.937, "gap_ev": {"r2scan": 4.088, "hse06": 5.15, "dielectric_dependent_pbe0": 5.956, "dielectric_dependent_pbe0_with_vibrations": 5.533}, "cations": {"Ta": {"anions_around": 5.708, "median_bond_angstrom": 1.967}, "Y": {"anions_around": 6.833, "median_bond_angstrom": 2.318}}, "largest_force_left_ev_angstrom": 0.059, "structure_from_learned_potential": {"lattice_angstrom": [[11.354, 0.0, 0.0], [0.0, 11.354, 0.0], [0.0, 0.0, 11.354]], "sites_fractional": [["O", 0.2633, 0.2991, 0.818], ["Ta", 0.47, 0.9688, 0.185], ["Ta", 0.6999, 0.8073, 0.6712], ["O", 0.4519, 0.6554, 0.0729], ["O", 0.6524, 0.6578, 0.6478], ["O", 0.11, 0.794, 0.7271], ["O", 0.6513, 0.9238, 0.5546], ["Ta", 0.8043, 0.3304, 0.4785], ["O", 0.2816, 0.2133, 0.0907], ["O", 0.9788, 0.0134, 0.6658], ["Ta", 0.2198, 0.0022, 0.2817], ["O", 0.8199, 0.2928, 0.6438], ["O", 0.1301, 0.4403, 0.0659], ["O", 0.5383, 0.8773, 0.0551], ["O", 0.8045, 0.5299, 0.1416], ["Ta", 0.2356, 0.4977, 0.3913], ["O", 0.8473, 0.9958, 0.3998], ["O", 0.9899, 0.7685, 0.3884], ["Ta", 0.1382, 0.2856, 0.1587], ["O", 0.4669, 0.708, 0.4758], ["O", 0.4698, 0.6111, 0.849], ["Ta", 0.6898, 0.0266, 0.4281], ["O", 0.2175, 0.6505, 0.5079], ["O", 0.924, 0.4446, 0.9589], ["Y", 0.5185, 0.3429, 0.4244], ["O", 0.1675, 0.1902, 0.6567], ["O", 0.3782, 0.0579, 0.3034], ["O", 0.3637, 0.9344, 0.5669], ["Ta", 0.4335, 0.2662, 0.1], ["O", 0.5161, 0.1103, 0.0847], ["Ta", 0.7754, 0.5556, 0.9733], ["O", 0.9904, 0.2364, 0.8214], ["O", 0.2131, 0.0279, 0.8485], ["O", 0.0871, 0.9311, 0.1849], ["O", 0.6113, 0.9993, 0.2907], ["O", 0.6387, 0.4062, 0.5691], ["O", 0.4927, 0.056, 0.8469], ["Ta", 0.4693, 0.6614, 0.2356], ["O", 0.303, 0.9546, 0.1291], ["O", 0.8039, 0.6312, 0.3906], ["O", 0.0676, 0.5448, 0.3662], ["Y", 0.3743, 0.9402, 0.756], ["Ta", 0.9615, 0.8735, 0.74], ["O", 0.6562, 0.2044, 0.7777], ["O", 0.5191, 0.4114, 0.7646], ["Ta", 0.2743, 0.3326, 0.6363], ["Ta", 0.93, 0.2787, 0.9799], ["O", 0.64, 0.6936, 0.2213], ["Ta", 0.0664, 0.5713, 0.987], ["O", 0.4028, 0.2615, 0.5761], ["O", 0.7785, 0.2325, 0.9788], ["Ta", 0.1798, 0.6391, 0.6851], ["O", 0.5576, 0.8295, 0.7855], ["O", 0.8923, 0.4649, 0.5021], ["Y", 0.0364, 0.1341, 0.5249], ["O", 0.092, 0.1936, 0.0012], ["O", 0.3176, 0.6065, 0.291], ["O", 0.6687, 0.1845, 0.4618], ["O", 0.7458, 0.4744, 0.8241], ["O", 0.1509, 0.1606, 0.2708], ["Y", 0.4727, 0.579, 0.6381], ["Ta", 0.6849, 0.3553, 0.7236], ["O", 0.0292, 0.6071, 0.6174], ["Y", 0.1705, 0.8836, 0.9983], ["O", 0.9163, 0.2319, 0.4213], ["Ta", 0.9643, 0.9036, 0.3044], ["O", 0.3807, 0.4216, 0.0395], ["Ta", 0.3308, 0.791, 0.4968], ["Ta", 0.1509, 0.1819, 0.8343], ["O", 0.2501, 0.8583, 0.3654], ["Ta", 0.9605, 0.6148, 0.4646], ["Ta", 0.4933, 0.4624, 0.9278], ["Ta", 0.7135, 0.5556, 0.2775], ["O", 0.3492, 0.8228, 0.9125], ["O", 0.6215, 0.4901, 0.0222], ["O", 0.6866, 0.6999, 0.9568], ["O", 0.1386, 0.7008, 0.0488], ["Ta", 0.5016, 0.7625, 0.9372], ["O", 0.4543, 0.8237, 0.268], ["O", 0.8575, 0.8714, 0.1883], ["Y", 0.814, 0.8524, 0.001], ["O", 0.9124, 0.6619, 0.9717], ["O", 0.8637, 0.789, 0.6149], ["O", 0.328, 0.7337, 0.674], ["O", 0.9694, 0.2866, 0.1478], ["Ta", 0.6144, 0.1269, 0.925], ["O", 0.129, 0.5738, 0.8373], ["O", 0.4806, 0.2915, 0.2484], ["O", 0.7952, 0.8577, 0.8022], ["O", 0.3794, 0.4693, 0.4807], ["O", 0.2872, 0.4999, 0.6898], ["O", 0.9894, 0.9003, 0.9068], ["O", 0.7172, 0.0106, 0.9646], ["O", 0.5434, 0.5213, 0.3073], ["O", 0.1717, 0.3742, 0.5127], ["O", 0.7169, 0.393, 0.3457], ["O", 0.0824, 0.0003, 0.401], ["O", 0.5365, 0.2884, 0.9613], ["O", 0.2225, 0.3826, 0.2735]]}, "structure_after_r2scan": {"lattice_angstrom": [[11.601, 0.103, -0.14], [0.103, 11.356, 0.135], [-0.14, 0.135, 10.847]], "sites_fractional": [["O", 0.3082, 0.2879, 0.827], ["Ta", 0.4476, 0.9649, 0.2007], ["Ta", 0.6618, 0.8243, 0.6983], ["O", 0.4452, 0.661, 0.0959], ["O", 0.6506, 0.6755, 0.6509], ["O", 0.1456, 0.818, 0.7008], ["O", 0.6411, 0.9301, 0.5609], ["Ta", 0.8164, 0.3434, 0.4984], ["O", 0.2631, 0.2301, 0.0637], ["O", 0.9981, 0.0223, 0.6397], ["Ta", 0.1978, 0.9969, 0.2782], ["O", 0.818, 0.2715, 0.6622], ["O", 0.1112, 0.427, 0.0253], ["O", 0.5199, 0.88, 0.068], ["O", 0.8322, 0.557, 0.1421], ["Ta", 0.2243, 0.4904, 0.4029], ["O", 0.8332, 0.985, 0.3919], ["O", 0.9788, 0.7562, 0.3545], ["Ta", 0.1211, 0.2877, 0.1535], ["O", 0.4752, 0.6754, 0.4613], ["O", 0.4867, 0.6076, 0.8602], ["Ta", 0.6861, 0.0298, 0.4289], ["O", 0.2364, 0.647, 0.5011], ["O", 0.9149, 0.4739, 0.9272], ["Y", 0.5302, 0.3313, 0.435], ["O", 0.2035, 0.1787, 0.6701], ["O", 0.3527, 0.0529, 0.3115], ["O", 0.3751, 0.9229, 0.5474], ["Ta", 0.4179, 0.2693, 0.0995], ["O", 0.4787, 0.1049, 0.0847], ["Ta", 0.7745, 0.5745, 0.9739], ["O", 0.0446, 0.2839, 0.8038], ["O", 0.2071, 0.0243, 0.8654], ["O", 0.0726, 0.9375, 0.1688], ["O", 0.5897, 0.0062, 0.2956], ["O", 0.6516, 0.3992, 0.5851], ["O", 0.444, 0.0503, 0.8385], ["Ta", 0.4736, 0.6456, 0.2729], ["O", 0.2885, 0.945, 0.1299], ["O", 0.8052, 0.6219, 0.3915], ["O", 0.0678, 0.5453, 0.3926], ["Y", 0.3365, 0.9242, 0.7423], ["Ta", 0.9879, 0.8769, 0.7077], ["O", 0.6198, 0.1843, 0.7686], ["O", 0.5174, 0.3993, 0.7692], ["Ta", 0.3106, 0.3219, 0.6424], ["Ta", 0.9498, 0.3066, 0.9453], ["O", 0.6323, 0.6925, 0.24], ["Ta", 0.0544, 0.5846, 0.9855], ["O", 0.4268, 0.2351, 0.581], ["O", 0.8031, 0.267, 0.8994], ["Ta", 0.2038, 0.6389, 0.6889], ["O", 0.5317, 0.8419, 0.7954], ["O", 0.8887, 0.4795, 0.5441], ["Y", 0.0775, 0.1602, 0.5095], ["O", 0.0724, 0.1813, 0.9993], ["O", 0.3239, 0.5783, 0.296], ["O", 0.6799, 0.1876, 0.461], ["O", 0.7011, 0.4741, 0.8496], ["O", 0.1455, 0.1667, 0.2781], ["Y", 0.4848, 0.5688, 0.6443], ["Ta", 0.6909, 0.3275, 0.7497], ["O", 0.0641, 0.5901, 0.6276], ["Y", 0.161, 0.864, 0.9982], ["O", 0.9325, 0.2524, 0.4387], ["Ta", 0.951, 0.9035, 0.2922], ["O", 0.4019, 0.4292, 0.0367], ["Ta", 0.3442, 0.7839, 0.4724], ["Ta", 0.1826, 0.1882, 0.8549], ["O", 0.2243, 0.8535, 0.368], ["Ta", 0.9549, 0.6289, 0.4846], ["Ta", 0.5277, 0.459, 0.9358], ["Ta", 0.7204, 0.5517, 0.2691], ["O", 0.3347, 0.8066, 0.9151], ["O", 0.6385, 0.5051, 0.0632], ["O", 0.6845, 0.7189, 0.9447], ["O", 0.1085, 0.691, 0.0921], ["Ta", 0.484, 0.7575, 0.9591], ["O", 0.4302, 0.8193, 0.2998], ["O", 0.8466, 0.8911, 0.164], ["Y", 0.8222, 0.867, 0.9709], ["O", 0.9069, 0.6813, 0.9532], ["O", 0.9299, 0.7645, 0.5887], ["O", 0.3532, 0.7269, 0.6628], ["O", 0.958, 0.3027, 0.1299], ["Ta", 0.5668, 0.1092, 0.9176], ["O", 0.147, 0.6324, 0.8592], ["O", 0.4478, 0.2842, 0.2601], ["O", 0.8096, 0.8635, 0.7569], ["O", 0.3804, 0.4449, 0.5059], ["O", 0.2929, 0.497, 0.7062], ["O", 0.9969, 0.8932, 0.8851], ["O", 0.6869, 0.0056, 0.9408], ["O", 0.5544, 0.5019, 0.3151], ["O", 0.1893, 0.3476, 0.5118], ["O", 0.7381, 0.3934, 0.3465], ["O", 0.0628, 0.0008, 0.3922], ["O", 0.5543, 0.2796, 0.9835], ["O", 0.1904, 0.3951, 0.2627]]}, "run_times": ["r²SCAN and HSE06 on the channel's crystal in our DFT code (8 atoms): 26 s on 16 vCPUs (Intel Xeon).", "melt, quench and vibrations of the glass with PET-MAD, 6 runs (99 atoms): 1,159 to 2,492 s each on 4 vCPUs (AMD EPYC, Intel Xeon).", "r²SCAN relaxation of the glass in our DFT code, 6 runs (99 atoms): 208 to 518 s each on 16 vCPUs (AMD EPYC, Intel Xeon).", "levels of the glass in our DFT code, once with HSE06 and twice with dielectric-dependent PBE0, 6 runs (99 atoms): 199 to 825 s each on 16 vCPUs (AMD EPYC, Intel Xeon).", "melt and quench of the insulator on the channel with PET-MAD, 10 runs (216 atoms): 879 to 1,238 s each on 16 vCPUs (AMD EPYC).", "r²SCAN relaxation of the stack in our DFT code, 10 runs (216 atoms): 100 to 479 s each on 16 vCPUs (Intel Xeon)."]}